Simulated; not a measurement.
{"formula": "RuC4O4", "space_group": "Ibam", "property": "Bader charges", "method": {"name": "r²SCAN+rVV10, with Bader's analysis of the density", "program": "our DFT code", "known_error": "In our tests on over 100 crystals, our DFT code's and VASP's mean charges of an element differed by 0.01 e in the median, and by about 0.3 e at most, in perchlorates, where our DFT code's match a calculation with all the electrons."}, "notes": ["A Bader charge is not an oxidation state: in a salt it's usually smaller, and in an alloy it also counts how the atoms share the space.", "Our own script averages the atoms' charges, and gives any maximum of the density on a bond between two like atoms of a non-metal or metalloid to those atoms.", "The remaining notes are on the crystal's structure and ground state.", "The gap in r²SCAN+rVV10 is typically 20 to 30% too narrow, by our tests."], "values": {"mean_charges_e": {"Ru": 0.69, "C": 1.0, "O": -1.17}, "mean_basin_volumes_Å3": {"Ru": 14.7, "C": 9.7, "O": 19.7}}, "structure": {"cell": {"a": 6.768, "b": 13.975, "c": 5.726}, "sites": [["Ru", "4c", 0, 0, 0], ["C", "8j", 0.1211, 0.1257, 0], ["C", "8j", 0.2578, 0.9403, 0], ["O", "8j", 0.0904, 0.4045, 0], ["O", "8j", 0.1923, 0.1998, 0]], "relaxed_in": "r²SCAN+rVV10", "starting_structure": "a calculated one from the Materials Project"}, "ground_state": {"method": "r²SCAN+rVV10", "program": "our DFT code", "energy_above_hull_meV_per_atom": 230, "magnetic_order": "none"}, "notes_on_the_results": {"notes": ["The basins leave out 3% of the cell, where the density is under 0.001 electrons per bohr³."]}, "run_times": {"this_property": ["Our DFT code, r²SCAN+rVV10 single point with Bader charges (18 atoms, 147 k-points): 11 s on 16 vCPUs (AMD EPYC)."]}}